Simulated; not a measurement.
{"property": "formation energy and charge levels of a defect in a 2D semiconductor or insulator", "host": "monolayer WSe₂ (2H) under 2% biaxial compression", "formula": "WSe2", "defect": "Au on a site of Se", "symbol": "Au_Se", "series": ["Atoms on a site of Se, in monolayer WSe₂ under 2% biaxial compression, with what is put in changing", "Au_Se in monolayer WSe₂, with the biaxial strain changing"], "method": "Plane-wave PAW DFT in our DFT code, on a free-standing monolayer that repeats only in its plane, with no symmetry and no vibrations. r²SCAN+rVV10 made 61 rough relaxations in a cell of 48 sites at one k-point, from different sites, remade bonds, random moves and net spins, and from the lowest neutral shapes among 120 relaxations in a learned potential. The search had no starts from the learned potential PET-MAD. In 3,051 other cases its starts gave a neutral form over 0.1 eV (4% of a typical gap) below the other first starts' in 1.0%, and such a form of another defect in 2.4%. That test covered only neutral states. r²SCAN+rVV10 relaxed the lowest few at each charge in the main cell of 108 sites at Γ, and HSE06, which has no dispersion here, relaxed the lowest few of those, and each charge's shape at the next. r²SCAN+rVV10 also tried HSE06's lowest. rev-vdW-DF2 relaxed only r²SCAN+rVV10's lowest, or failing that HSE06's. Each of these three functionals has its own lattice, which is strained and held. Forces were brought under 0.025 eV/Å. The charges from −2 to +2 were tried. The screened hybrid is a single point on HSE06's structure. It is r²SCAN with a share of exact exchange that follows the sheet's calculated screening, from 7% at short range to 100% at long range. Spin–orbit coupling is only in the values that name it, which are single points with any moment along the normal. Each listed charge's lowest state in the main cell was tested by our DFT code's search for lower electronic states. A charged cell is corrected to a lone defect by our own form of the dielectric-slab correction (after Komsa and others, Phys. Rev. X 4, 031044), with r²SCAN+rVV10's static polarisabilities and the far atoms' potentials.", "lab_check_and_known_error": "This kind missed its lab check for levels, sites and ionisation energies, and passed it for the type of doping. The levels were measured by tunnelling in Mo and W dichalcogenides on substrates, while these sheets are free, and are themselves uncertain by 0.1 to 0.35 eV. With spin–orbit shifts added, HSE06's one-electron levels missed 21 measured depths by 0.30 eV on average (14% of the gap, against a mark of 10%), mostly by being shallower, and ordered 87% of clearly different pairs rightly. Its charge transition levels missed 12 by 0.29 eV (15%), the screened hybrid's by 0.27 (14%), and both ordered only 55% rightly. HSE06 had the measured type of doping in 24 of 26 cases, and the site, shape or spin in 10 of 14, some of them measured on thicker crystals, and two hosts' ionisation energies missed by 3% on average. Before doubtful measurements were set aside those were 25 of 29, 10 of 15 and, for three hosts, 6%. No formation energy was checked against a measurement. In r²SCAN+rVV10, and mostly in Mo and W dichalcogenides, a cell about twice as large moved formation energies and levels by 0.02 eV on average (under 1% of the mean energy or gap), though a shallow carrier's can move by 0.2. In that functional VASP repeated 49 formation energies to 0.02 eV on average (0.7% of their mean size), and 99 levels to under 0.01 eV (0.3% of the gap). In 59 cases from across this kind, a search with three times the starts found an HSE06 state that was over 0.1 eV lower (4% of a typical gap) at 10 of 195 charges, by up to 0.85 eV, though at none in a Mo or W dichalcogenide.", "definitions": "A defect counts as named while its guests stay near their sites and no other atom leaves its own by most of a bond. Other defects of the same atoms, such as swaps, weren't searched in full. Charge transition levels are thermodynamic, between the lowest shapes and spins found at each charge, and include the weakly screened energy of charging a sheet in vacuum. Of the band gaps, only the screened hybrid's and G₀W₀'s have that energy too, so a level just beyond another method's edge (a negative depth) can be inside a free sheet's gap. The screened hybrid's depths can be a few tenths of an eV too large, as its gap is mostly wider than G₀W₀'s and lacks spin–orbit coupling. A substrate or a dielectric would narrow the gap, and make donors and acceptors shallower. A carrier spreads over the cell if its mean weight on the outer half of the atoms is over 60% of that on all. A charge that is only such a carrier isn't counted, and a method that doesn't hold a charge has no value for its levels. A defect that is positive at mid-gap acts as a donor, and one that is negative as an acceptor, while a neutral one may still be a deep trap. There two charges are given where a level lies within 0.1 eV, and a neutral defect's spread carrier counts as given up. The screening length is 2π times the in-plane polarisability. One-electron levels are Kohn–Sham eigenvalues above that method's valence band, aligned by the far atoms with no charge correction. They're among the ten bands on either side of the last filled one, less those that spread over the cell. Without spin or spin–orbit coupling each holds two electrons. HSE06's solid reservoirs have r²SCAN+rVV10's cells, which are scaled to its own minimum unless they hold layers, chains or molecules. In a limit that is rich in one of the host's elements, the monolayer sets the other's, and no further compound is considered. A method in which the monolayer is unstable against its elements has no such limits. Heights count from the bent sheet, and nearest atoms are in Å from the defect's middle, with z along the normal. Moments are Hirshfeld's. A small v is a vacancy.", "notes": ["At the charge +2, r²SCAN+rVV10 didn't hold a further hole at the defect.", "In r²SCAN+rVV10 the level to the charge -2 lies well inside the conduction band, and isn't listed."], "host_values": {"lattice_constants_Å": {"HSE06": [3.221], "r²SCAN+rVV10": [3.233], "rev-vdW-DF2": [3.238]}, "bonds_in_HSE06_Å": {"W–Se": [2.51]}, "band_gap_eV": {"HSE06": 2.15, "screened hybrid": 2.67, "r²SCAN+rVV10": 1.77, "rev-vdW-DF2": 1.55, "r²SCAN+rVV10 with spin–orbit coupling": 1.42}, "valence_band_from_the_vacuum_eV": {"HSE06": -5.4, "screened hybrid": -5.7, "r²SCAN+rVV10": -5.26, "rev-vdW-DF2": -5.24, "r²SCAN+rVV10 with spin–orbit coupling": -5.03}, "static_screening_length_in_r²SCAN+rVV10_Å": 43.5, "formation_energy_eV_per_formula_unit": {"HSE06": -1.9, "r²SCAN+rVV10": -1.58, "rev-vdW-DF2": -1.44}}, "formation_energy_when_neutral_eV": {"from fcc Au and solid Se (P3_121)": {"HSE06": 3.34, "r²SCAN+rVV10": 3.43, "rev-vdW-DF2": 3.11}, "on the two limits": "They are lower bounds, since a guest's own compounds with the host's elements may form first, which can raise them by several eV.", "W-rich, with Au from fcc Au": {"HSE06": 2.39, "r²SCAN+rVV10": 2.63, "rev-vdW-DF2": 2.38}, "Se-rich, with Au from fcc Au": {"HSE06": 3.34, "r²SCAN+rVV10": 3.43, "rev-vdW-DF2": 3.11}}, "charge_with_the_Fermi_level_at_mid_gap": {"HSE06": "0", "screened hybrid": "0", "r²SCAN+rVV10": "0", "rev-vdW-DF2": "0"}, "charges_stable_within_the_gap": {"HSE06": [1, 0, -1], "screened hybrid": [1, 0, -1]}, "charge_transition_levels": [{"transition": "(+1/0)", "from_the_vacuum_eV": {"HSE06": -4.54, "screened hybrid": -4.57, "r²SCAN+rVV10": -4.58, "rev-vdW-DF2": -4.63, "r²SCAN+rVV10 with spin–orbit coupling": -4.59}, "above_the_valence_band_eV": {"HSE06": 0.86, "screened hybrid": 1.13, "r²SCAN+rVV10": 0.68, "rev-vdW-DF2": 0.61, "r²SCAN+rVV10 with spin–orbit coupling": 0.44}, "below_the_conduction_band_eV": {"HSE06": 1.29, "screened hybrid": 1.54, "r²SCAN+rVV10": 1.08, "rev-vdW-DF2": 0.94, "r²SCAN+rVV10 with spin–orbit coupling": 0.98}}, {"transition": "(0/-1)", "from_the_vacuum_eV": {"HSE06": -3.57, "screened hybrid": -3.59, "r²SCAN+rVV10": -3.62, "rev-vdW-DF2": -3.66, "r²SCAN+rVV10 with spin–orbit coupling": -3.63}, "above_the_valence_band_eV": {"HSE06": 1.83, "screened hybrid": 2.11, "r²SCAN+rVV10": 1.65, "rev-vdW-DF2": 1.58, "r²SCAN+rVV10 with spin–orbit coupling": 1.4}, "below_the_conduction_band_eV": {"HSE06": 0.32, "screened hybrid": 0.56, "r²SCAN+rVV10": 0.12, "rev-vdW-DF2": -0.03, "r²SCAN+rVV10 with spin–orbit coupling": 0.02}}], "agreement_of_the_methods": "HSE06, r²SCAN+rVV10 and rev-vdW-DF2 agree on the sign of the formation energy from the elements, and span 0.32 eV, or 9% of the largest. HSE06, screened hybrid, r²SCAN+rVV10 and rev-vdW-DF2 agree on its charge at mid-gap. From the vacuum, the 4 functionals' (+1/0) levels span 0.09 eV, or 4% of HSE06's gap. From the vacuum, the 4 functionals' (0/-1) levels span 0.09 eV, or 4% of HSE06's gap.", "states": [{"charge": 1, "method": "HSE06", "net_spin_μB": 0, "structure": "One Au lies 0.32 Å outwards from a site of Se, with 3 W at 2.74 Å.", "Bader_charges_e": ["Au -0.23"], "one_electron_levels_in_the_gap_eV": {"HSE06": ["1.45 (×2): empty, 59% on W, 30% on Se, 11% on Au", "1.91: empty, 41% on Au, 35% on W, 24% on Se"], "r²SCAN+rVV10 with spin–orbit coupling": ["0.79 (×2): empty", "0.83 (×2): empty", "1.26 (×2): empty"]}, "charge_correction_eV": 0.8, "nearest_atoms": ["Au 0.00 0.00 1.98", "W 0.00 -1.84 -0.06", "W -1.59 0.92 -0.06", "W 1.59 0.92 -0.06", "Se 1.58 2.76 1.66", "Se -3.18 0.00 1.66", "Se 3.18 0.00 1.66", "Se -1.60 -2.75 1.66", "Se -1.59 2.76 1.66", "Se 1.59 -2.76 1.66", "Se 0.00 0.00 -1.74"]}, {"charge": 0, "method": "HSE06", "net_spin_μB": 1, "structure": "One Au lies 0.30 Å outwards from a site of Se, with 3 W at 2.73 (×2) and 2.78 Å.", "largest_moments_μB": ["W 0.41", "W 0.21", "Au 0.10", "W 0.07"], "Bader_charges_e": ["Au -0.27"], "one_electron_levels_in_the_gap_eV": {"HSE06": ["0.95: up, filled, 59% on W, 29% on Se, 12% on Au", "1.73: up, empty, 60% on W, 29% on Se, 11% on Au", "2.06: up, empty, 36% on Au, 36% on W, 27% on Se", "1.83 (×2): down, empty, 58% on W, 30% on Se, 11% on Au"], "r²SCAN+rVV10 with spin–orbit coupling": ["0.75: filled", "1.09: empty", "1.12: empty", "1.17: empty"]}, "nearest_atoms": ["Au 0.00 0.00 1.95", "W 1.57 0.96 -0.05", "W -1.56 0.99 -0.06", "W 0.04 -1.88 -0.09", "Se 3.18 0.01 1.66", "Se -3.15 0.03 1.65", "Se -1.56 -2.75 1.65", "Se 1.59 2.79 1.67", "Se 1.61 -2.76 1.66", "Se -1.57 2.81 1.68", "Se 0.01 0.01 -1.74"]}, {"charge": -1, "method": "HSE06", "net_spin_μB": 2, "structure": "One Au lies 0.27 Å outwards from a site of Se, with 3 W at 2.74 Å.", "largest_moments_μB": ["W 0.48", "W 0.48", "W 0.48", "Au 0.22", "W -0.06", "W -0.06", "W -0.06"], "Bader_charges_e": ["Au -0.33"], "one_electron_levels_in_the_gap_eV": {"HSE06": ["1.22 (×2): up, filled, 59% on W, 29% on Se, 12% on Au"], "r²SCAN+rVV10 with spin–orbit coupling": ["1.01 (×2): filled", "1.39: empty"]}, "charge_correction_eV": 0.75, "nearest_atoms": ["Au 0.00 0.00 1.93", "W 0.00 -1.89 -0.06", "W -1.64 0.95 -0.06", "W 1.63 0.95 -0.06", "Se -3.19 0.00 1.67", "Se -1.60 2.76 1.67", "Se 1.59 -2.76 1.67", "Se 3.19 0.00 1.67", "Se -1.60 -2.76 1.67", "Se 1.59 2.77 1.67", "Se 0.00 0.00 -1.70"], "next_states_found": [{"higher_by_eV": {"HSE06": 0.08}, "net_spin_μB": 0, "structure": "One Au lies 0.30 Å outwards and 0.06 Å sideways from a site of Se, with 3 W at 2.73 (×2) and 2.77 Å."}]}], "run_times": ["r²SCAN+rVV10 single point in our DFT code (48 atoms): 22 s on 4 vCPUs (AMD EPYC).", "r²SCAN+rVV10 rough relaxations of the search, up to eight in turn, in our DFT code, 16 runs (48 atoms): 68 to 5,486 s each on 4 vCPUs (AMD EPYC 9755).", "relaxations with a learned potential, and not DFT (48 atoms): 7 s on one shared H100.", "r²SCAN+rVV10 single point in our DFT code, 5 runs (108 atoms): 87 to 168 s each on 16 vCPUs (AMD EPYC 9755, Intel Xeon, Intel Xeon 6975P-C).", "r²SCAN+rVV10 relaxation in our DFT code, 8 runs (108 atoms): 105 to 557 s each on 16 vCPUs (AMD EPYC 9755).", "HSE06 single point in our DFT code (108 atoms): 206 s on 16 vCPUs (Intel Xeon).", "HSE06 relaxation in our DFT code, 5 runs (108 atoms): 15 to 97 s each on one H100.", "HSE06 search for a lower electronic state in our DFT code, 4 runs (108 atoms): 43 to 86 s each on one H100.", "r²SCAN+rVV10 search for a lower electronic state in our DFT code, 4 runs (108 atoms): 599 to 982 s each on 16 vCPUs (AMD EPYC 9755).", "screened hybrid single point in our DFT code (108 atoms): 26 s on one H100.", "screened hybrid single point with a search for a lower electronic state in our DFT code, 3 runs (108 atoms): 41 to 115 s each on one H100.", "rev-vdW-DF2 single point in our DFT code (108 atoms): 39 s on 16 vCPUs (Intel Xeon).", "rev-vdW-DF2 relaxation with a search for a lower electronic state in our DFT code, 3 runs (108 atoms): 117 to 395 s each on 16 vCPUs (AMD EPYC 9755).", "r²SCAN+rVV10 spin–orbit single point in our DFT code (108 atoms): 21 s on one H100.", "r²SCAN+rVV10 spin–orbit single point with a search for a lower electronic state in our DFT code, 3 runs (108 atoms): 26 to 74 s each on one H100."]}